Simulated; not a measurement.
{"formula": "La3Co2Si2", "space_group": "Pbcm", "property": "relaxed structure and formation energy", "method": {"name": "r²SCAN", "program": "dft", "known_error": "On alloys and other crystals with few anions or none in our tests, it missed measured formation enthalpies by 0.05 eV per atom and volumes by 1.5% on average. Its competing phases and elements may have used any of our builds. Put on one zero, their energies agreed within 0.13 meV per atom in nine of ten, but about one magnetic run in fifty ended in another state."}, "notes": ["A learned potential took the relaxation's first steps, and DFT finished it. No distortion of lower symmetry was looked for, except any that an order of spins or orbitals brings, so the crystal may be unstable against one.", "The hull is built from a list of measured and predicted phases of these elements, in the same method. Most of those were relaxed by a learned potential and then loosely by DFT, which in a few left the potential's cell as it was.", "In our tests the cohesive energies of 22 transition metals missed by 0.4 eV per atom on average, and a compound carries its elements' errors in proportion.", "The states at the Fermi level are averaged over about 0.1 eV.", "A label such as La1 counts that element's sites, in the structure's order.", "The formation energy is relative to double hcp La, ferromagnetic fcc Co (lower in r²SCAN than its usual form) and diamond Si.", "Our list of phases has no other structure of this formula, so none was compared.", "r²SCAN puts the magnetic metals Cr, Fe and Co too low in energy beside many of their compounds, so one that has been made can seem unstable, most of all where that element is among its competing phases. In our tests, the formation energies of CoSb, Co₂P, Zr₂Co, HfCo₂, FeGe, FeSi and Cr₃Si lay about 0.1 to 0.2 eV per atom above measured ones, but those of Pt's alloys with Cr or Fe (CrPt₃, FePt, FePt₃ and Fe₃Pt) lay about as far below."], "values": {"formation_energy_eV_per_atom": -0.465, "energy_above_hull_meV_per_atom": 90, "cohesive_energy_eV_per_atom": 4.83, "band_gap_eV": 0.0, "states_at_fermi_level_per_eV_per_atom": 0.7, "unenhanced_sommerfeld_coefficient_mJ_per_K2_per_mol_of_atoms": 1.64, "density_g_per_cm3": 6.66, "volume_Å3_per_atom": 21.04, "magnetic_order": "none", "dimensions_of_bonding": 3, "is_polar": false, "nearest_neighbours_Å": {"Co–Si": 2.42, "La–Co": 2.71, "La–Si": 2.95}, "neighbours": {"La1": "5 Si at 2.95 to 3.23 Å, 4 Co (2 at 3.13 and 2 at 3.16 Å) and 6 La (2 at 3.55, 2 at 3.64 and 2 at 3.73 Å)", "La2": "4 Co (2 at 2.71 to 2.72 and 2 at 3.22 to 3.36 Å, the nearest two 58° apart), 5 Si at 3.13 to 3.53 Å and 6 La at 3.44 to 4.00 Å", "Co": "3 Si (1 at 2.42, 1 at 2.43 and 1 at 2.61 Å), 1 Co at 2.64 Å and 6 La (2 at 2.71 to 2.72 and 4 at 3.13 to 3.36 Å)", "Si1": "4 Co (2 at 2.42 and 2 at 2.61 Å) and 6 La (2 at 3.13, 2 at 3.23 and 2 at 3.27 Å) [2 more La at 3.53 Å]", "Si2": "2 Co at 2.43 Å (118° apart) and 7 La at 2.95 to 3.28 Å"}, "lowest_mixture_of_other_formulas": [{"formula": "LaCoSi", "space_group": "P4/nmm", "share_of_atoms": 0.735, "formation_energy_eV_per_atom": -0.642, "structure_is_from": "the Materials Project"}, {"formula": "La5CoSi2", "space_group": "Pbam", "share_of_atoms": 0.163, "formation_energy_eV_per_atom": -0.477, "structure_is_by_analogy": true}, {"formula": "La4Co", "space_group": "I4_1/amd", "share_of_atoms": 0.102, "formation_energy_eV_per_atom": -0.05, "structure_is_from": "Alexandria"}], "energy_above_that_mixture_meV_per_atom": 90}, "structure": {"cell": {"a": 5.667, "b": 8.088, "c": 12.856}, "sites": [["La", "4d", 0.1768, 0.2503, 0.25], ["La", "8e", 0.3337, 0.5954, 0.5943], ["Co", "8e", 0.1051, 0.5399, 0.0879], ["Si", "4c", 0.1247, 0.25, 0], ["Si", "4d", 0.3072, 0.6034, 0.25]], "relaxed_in": "r²SCAN", "before_relaxation": {"source": "a calculated one from the Alexandria database", "space_group": "Pbcm", "cell": {"a": 5.696, "b": 8.036, "c": 12.898}, "sites": [["La", "4d", 0.1642, 0.2459, 0.25], ["La", "8e", 0.3432, 0.6005, 0.5959], ["Co", "8e", 0.1143, 0.5366, 0.0871], ["Si", "4c", 0.1223, 0.25, 0], ["Si", "4d", 0.3181, 0.5992, 0.25]]}}, "notes_on_the_results": {"notes": ["No state is clearly lower than this one, of those found from 39 collinear starts."]}, "run_times": {"relaxation_and_ground_state": ["The learned potential PET-OMat, first guess at the structure, which DFT may not use (28 atoms): 8 s on 4 vCPUs (AMD EPYC).", "r²SCAN single point (28 atoms, 16 k-points, spin-polarised): 3.2 min on 4 vCPUs (Intel Xeon).", "r²SCAN single point, 45 runs: from 15 s (28 atoms, 168 k-points) to 6.6 min (28 atoms, 105 k-points, spin-polarised, light settings) on 16 vCPUs, summing to 2.0 h.", "r²SCAN relaxation (28 atoms, 105 k-points, 8 steps): 28 s on 16 vCPUs (AMD EPYC).", "r²SCAN single point with band energies (28 atoms, 105 k-points, bands at 102 k-points): 86 s on 16 vCPUs (Intel Xeon).", "Together these used 32 vCPU-hours."]}}